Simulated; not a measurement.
{"formula": "SrCaGa2Al2", "space_group": "P-3m1", "property": "plasma frequency and Fermi velocity", "method": {"name": "r²SCAN", "program": "The DFT code and BoltzTraP2 26.3.1", "known_error": "In our tests on 28 metals, its plasma frequencies missed the measured ones by 13% in the median and were mostly too high, most of all in the magnets Fe and FeSn, at 1.7 and 2.6 times the measured."}, "notes": ["BoltzTraP2 interpolated the bands from 414 irreducible k-points. The sums over the Fermi surface are at 300 K, without spin–orbit coupling. The plasma frequency is Drude's, unscreened. All electrons are taken to have one mean free path λ, which isn't calculated. Correlations that make electrons heavier are left out.", "These are the figures of the magnetic order that is given, and can change much with that order."], "caution": "The crystal's structure or ground state is in some doubt; see the notes after the results.", "values": {"plasma_frequency_eV": 2.48, "rms_fermi_velocity_1e5_m_per_s": 4.54, "resistivity_times_mean_free_path_1e-16_ohm_m2": 41.7, "lowest_plasma_frequency_eV": 1.95, "highest_plasma_frequency_eV": 2.71, "resistivity_times_mean_free_path_along_best_axis_1e-16_ohm_m2": 36.7, "resistivity_times_mean_free_path_along_worst_axis_1e-16_ohm_m2": 57.5, "spin_polarisation_of_current_percent": 45}, "structure": {"cell": {"a": 4.374, "c": 9.08}, "sites": [["Sr", "1a", 0, 0, 0], ["Ca", "1b", 0, 0, 0.5], ["Ga", "2d", "1/3", "2/3", 0.264], ["Al", "2d", "1/3", "2/3", 0.7364]], "relaxed_in": "r²SCAN", "starting_structure": "a calculated one from the Alexandria database"}, "ground_state": {"method": "r²SCAN", "program": "dft", "energy_above_hull_meV_per_atom": 31, "magnetic_order": "ferrimagnetic"}, "notes_on_the_results": {"notes": ["The plasma frequency is 2.71 eV in the ab plane and 1.95 along c, with a root mean square of 2.48.", "The resistivity times λ is 36.7 × 10⁻¹⁶ Ω m² in the ab plane and 57.5 along c, with a harmonic mean of 41.7.", "The mean plasma frequency is 2.11 eV for the majority spin and 1.30 eV for the minority spin, which add in squares. In these sums the two spins have 0.24 and 0.05 states per eV and atom, with root-mean-square velocities of 4.22 and 5.95 × 10⁵ m/s. With one relaxation time, the current's spin polarisation is 45%, in favour of the majority spin.", "The remaining notes are on the crystal's structure and ground state.", "DFT often gives a metal weak moments that the real one lacks, so this one's may not be real."]}, "run_times": {"this_property": ["r²SCAN single point with band energies, 5 runs (6 atoms, 726 k-points, spin-polarised): from 8 s (bands at 60 k-points) to 19 s (bands at 414 k-points) on 16 vCPUs (AMD EPYC), summing to 65 s.", "BoltzTraP2, band interpolation and Boltzmann transport, 3 runs (6 atoms, 13 bands): from 7 s (60 irreducible k-points) to 10 s (414 irreducible k-points) on 4 vCPUs (AMD EPYC), summing to 27 s.", "Together these used 19 vCPU-minutes."]}}